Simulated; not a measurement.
{"formula": "Li8Sb2Po", "space_group": "Immm", "property": "orbital make-up of the electronic states", "method": {"name": "r²SCAN, with Löwdin's projections of the states", "program": "our DFT code", "known_error": "In our tests on 61 crystals, our DFT code and VASP agreed within 0.05 eV on a centre and 1 point on a share nine times in ten, but another choice of orbitals often changes a share by 10 to 60% of itself, and typically moves a centre by 0.1 eV, or by 0.3 for an early metal's d and 0.7 for a metal's p."}, "notes": ["Our DFT code projects the states on free atoms' orbitals, made orthogonal by Löwdin's method, and our own script averages over energy, so counts and shares are approximate.", "A shell's centre is the mean energy of the middle 80% of its filled states, over all its element's atoms, and its marks are the means around their 10% and 90% points. Its count includes its share of the bonds, so a formally empty shell has one too.", "Energies are from the valence-band top, and states are counted down to −17 eV. A shell may have gaps between its marks, so its centre is a mean and needn't be a level. Weight in a distant band can pull a mark far out, and the centre too.", "The shares of the highest filled and the lowest empty state are means over any states that are degenerate with them. Those within 0.3 eV can differ, since a flatter band nearby can outweigh that state.", "These states are calculated without spin–orbit coupling, which would split Po 6p and Sb 5p.", "The remaining notes are on the crystal's structure and ground state.", "Nearly all the compounds of Po from which the hull is built are copies of like elements' compounds, so a missing competing phase is likelier than usual.", "Without spin–orbit coupling, the gap in r²SCAN of a compound of Pb, Bi or Po can be far wider than the real one, as it is in PbTe and Bi₂Te₃.", "With spin–orbit coupling a gap in r²SCAN is usually too narrow, so it needn't be nearer the real one than the gap without."], "caution": "Some of these results are doubtful; see the notes after them.", "values": {"filled_shells": {"Sb 5s": {"electrons_per_atom": 1.6, "centre_eV": -8.57, "lower_mark_eV": -8.9, "upper_mark_eV": -7.1}, "Sb 5p": {"electrons_per_atom": 4.9, "centre_eV": -1.62, "lower_mark_eV": -3.0, "upper_mark_eV": -0.6}, "Po 6p": {"electrons_per_atom": 5.2, "centre_eV": -2.74, "lower_mark_eV": -3.7, "upper_mark_eV": -1.2}}, "shares_within_0.3_eV_of_the_valence_band_top_percent": {"Sb 5p": 84, "Po 6p": 10, "the rest": 5}, "shares_within_0.3_eV_of_the_conduction_band_bottom_percent": {"Sb 5p": 4, "Sb 5s": 2, "Po 6p": 1, "the rest": 93}, "shares_of_the_highest_filled_state_percent": {"Sb 5p": 95, "Po 6p": 2, "the rest": 2}, "shares_of_the_lowest_empty_state_percent": {"Sb 5p": 3, "Sb 5s": 3, "the rest": 94}}, "structure": {"cell": {"a": 4.657, "b": 6.612, "c": 14.085}, "sites": [["Li", "4g", 0, 0.2867, 0], ["Li", "4i", 0, 0, 0.1801], ["Li", "8l", 0, 0.2318, 0.3393], ["Sb", "4j", 0.5, 0, 0.3232], ["Po", "2b", 0, 0.5, 0.5]], "relaxed_in": "r²SCAN", "starting_structure": "a guess, made by putting other elements into another crystal's structure, with its cell estimated from like compounds, by learned potentials and a fit to DFT's volumes"}, "ground_state": {"method": "r²SCAN", "program": "our DFT code", "energy_above_hull_meV_per_atom": 19, "magnetic_order": "none"}, "notes_on_the_results": {"notes": ["The rest of the states lies in shells that aren't named, such as most elements' outer s, or in no orbital, as between the atoms. At the conduction-band bottom it is so large that the named shells are a poor description. Most metals' empty p shells aren't projected on, so their neighbours' counts and shares take in part of that weight."]}, "run_times": {"this_property": ["Our DFT code, r²SCAN single point with density of states (11 atoms, 6×6×6 k-mesh, 13×13×13 k-mesh for the density of states): 32 s on 16 vCPUs (Intel Xeon)."]}}